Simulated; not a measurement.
{"formula": "Sc3RuRh2Ge3", "space_group": "Amm2", "property": "surface energy and work function", "of": {"face": "(1 0 2)", "terminations": ["2 Ge, with 2 Sc at 0.21 Å beneath it as cut", "RuGe, with Sc at 0.44 Å beneath it as cut"]}, "method": {"name": "r²SCAN on a slab", "program": "dft", "known_error": "In our r²SCAN tests, work functions were 0.2 eV too low on average and up to 0.7 (37 faces of 16 crystals), and five elements' mean surface energies within 21% of measurement; compounds' are untested."}, "notes": ["The surface stress is rough: in our test on one face of a metal, it went from 0.8 to 1.9 N/m with the mesh and the thickness.", "The slab's two sides differ, so its energy and stress are their means, and any pair of numbers is in the order of the terminations.", "The slab is bare and stoichiometric. A learned potential (PET-OMat) chose its cut and starting positions, from which r²SCAN relaxed it, with its middle held. A reconstruction may have been missed, and no other thickness was tried."], "values": {"mean_surface_energy_J_per_m2": 1.64, "work_function_eV": [3.96, 4.31], "mean_tensile_surface_stress_averaged_over_directions_N_per_m": 1.5, "outer_atoms_move_out_from_slab_middle_A": [{"Ge": -0.08}, {"Ge": 0.13, "Ru": -0.39}]}, "structure": {"cell": {"a": 3.73, "b": 11.643, "c": 6.771}, "sites": [["Sc", "2a", 0, 0, 0], ["Sc", "4d", 0, 0.2057, 0.3757], ["Ru", "2b", 0.5, 0, 0.341], ["Rh", "4e", 0.5, 0.123, 0.7075], ["Ge", "2a", 0, 0, 0.5847], ["Ge", "4e", 0.5, 0.1667, 0.084]], "relaxed_in": "r²SCAN", "starting_structure": "a calculated one from the Open Quantum Materials Database", "slab": {"atoms": 45, "thickness_A": 12.5, "surface_cell": {"a": 7.7, "b": 7.7, "gamma": 98.3}}}, "ground_state": {"method": "r²SCAN", "program": "dft", "energy_above_hull_meV_per_atom": 3, "magnetic_order": "none"}, "notes_on_the_results": {"notes": ["The cut breaks 11.9 Sc–Ge (2.75 to 2.81 Å), 10.2 Sc–Rh (2.96 to 3.07 Å), 6.8 Rh–Ge (2.49 to 2.60 Å), 6.8 Sc–Sc (3.49 to 3.54 Å), 5.1 Sc–Ru (2.97 to 3.04 Å), 3.4 Ru–Rh (2.86 Å) and 1.7 Ru–Ge (2.49 Å) bonds per nm², for the two new faces together."]}, "run_times": {"this_property": ["The learned potential PET-OMat, first guess at the structure, which DFT may not use (9 atoms): 9 s on 4 vCPUs (Intel Xeon).", "The learned potential PET-OMat, screening and relaxations of candidate slabs, 3 runs (at most 112 atoms): from 73 s (1 face) to 4.8 min (12 faces) on 16 vCPUs, summing to 7.3 min.", "r²SCAN relaxation in a fixed cell, 4 runs (cell with vacuum): from 69 s (27 atoms, 60 k-points, 7 steps) to 5.1 min (54 atoms, 30 k-points, 7 steps) on 16 vCPUs (Intel Xeon), summing to 12 min.", "r²SCAN single point, 8 runs: from 37 s (9 atoms, 1,620 k-points) to 5.0 min (54 atoms, 72 k-points, cell with vacuum) on 16 vCPUs (Intel Xeon), summing to 16 min.", "Together these used 9.5 vCPU-hours.", "These runs were for 4 cuts of its faces together."]}}